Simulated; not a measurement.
{"formula": "NiCu3", "space_group": "Cmmm", "property": "magnetic ground state among collinear orders", "method": {"name": "r²SCAN", "program": "dft", "known_error": "On metals of V to Ni other than oxides and halides in our tests, it told rightly whether a magnet has a net moment or is an antiferromagnet in 82 of 96, made strong magnets' net moments 14% too large on average, and gave moments to 13 of 22 that have no magnetic order. Its competing phases and elements may have used one too. Put on one zero, their energies agreed within 0.13 meV per atom in nine of ten, but about one magnetic run in fifty ended in another state."}, "values": {"magnetic_order": "none", "kind_of_order_is_decided_in_this_method": true, "net_moment_μB_per_formula_unit": 0.0}, "structure": {"cell": {"a": 5.038, "b": 7.007, "c": 2.521}, "sites": [["Ni", "2a", 0, 0, 0], ["Cu", "2b", 0.5, 0, 0], ["Cu", "4f", 0.25, 0.25, 0.5]], "relaxed_in": "r²SCAN", "starting_structure": "a calculated one from the Alexandria database"}, "ground_state": {"method": "r²SCAN", "program": "dft", "energy_above_hull_meV_per_atom": 24}, "notes_on_the_results": {"notes": ["No lower state came from starting with parallel or opposed spins."]}}